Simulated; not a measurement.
{"formula": "SnSbSe3", "space_group": "P2_1/m", "property": "one free layer's structure and bands, and the energy to peel it off the crystal", "method": {"name": "r²SCAN+rVV10", "program": "dft", "known_error": "In our tests its exfoliation energies lay within the wide scatter of measurements for three crystals and 35% under the one measurement for a fourth, and of gapless layers only graphene has been compared, whose work function it put 0.3 eV too low."}, "notes": ["The layer's values leave out spin–orbit coupling.", "The shortest contact between the crystal's layers is Se–Se.", "The layer was relaxed with about 14 Å of vacuum between its images, keeping its symmetry, and wasn't tested for distortions or unstable vibrations. Its cell is converged to about 0.3% by its stress, with any steps made between relaxations in fixed cells.", "The space group and the ground state are the bulk crystal's, as are the sizes of the errors in the later notes, though their warnings about the method hold for the layer too."], "caution": "Some of these results are doubtful; see the notes after them.", "values": {"exfoliation_energy_meV_per_Å2": 20.6, "exfoliation_energy_meV_per_atom": 57, "exfoliation_energy_from_a_better_stacking_meV_per_Å2": 21.1, "layer_band_gap_eV": 0.0, "layer_states_at_fermi_level_per_eV_per_atom": 0.47, "layer_work_function_eV": 5.22, "layer_magnetic_order": "none", "layer_thickness_between_outermost_nuclei_Å": 6.82, "layer_strain_when_freed_percent": {"least": -0.9, "greatest": 0.1}, "layer_spacing_in_the_crystal_Å": 9.66, "shortest_contact_between_layers_Å": 3.67}, "structure": {"free_layer": {"layer_group_in_its_standard_setting": "p2_1/m11", "cell": {"a": 3.959, "b": 6.934, "gamma": 90.0}, "columns": ["element", "x", "y", "height_Å"], "atoms": [["Sn", 0.25, 0.9218, -1.817], ["Sn", 0.75, 0.0782, 1.817], ["Sb", 0.75, 0.4174, -1.919], ["Sb", 0.25, 0.5826, 1.919], ["Se", 0.25, 0.5915, -3.409], ["Se", 0.75, 0.0836, -3.391], ["Se", 0.75, 0.75, -0.02], ["Se", 0.25, 0.25, 0.02], ["Se", 0.25, 0.9164, 3.391], ["Se", 0.75, 0.4085, 3.409]], "relaxed_in": "r²SCAN+rVV10"}, "bulk_crystal": {"cell": {"a": 6.93, "b": 3.993, "c": 9.661, "beta": 90.39}, "sites": [["Sn", "2e", 0.0813, 0.25, 0.1878], ["Sb", "2e", 0.4135, 0.25, 0.8027], ["Se", "2e", 0.0792, 0.25, 0.6496], ["Se", "2e", 0.4161, 0.25, 0.3517], ["Se", "2e", 0.7504, 0.25, 0.9983]], "relaxed_in": "r²SCAN+rVV10", "starting_structure": "a calculated one from the Alexandria database"}}, "ground_state": {"method": "r²SCAN+rVV10", "program": "dft", "energy_above_hull_meV_per_atom": 45, "magnetic_order": "none"}, "notes_on_the_results": {"notes": ["By an estimate from runs of rigid layers, the crystal would gain 0.4 meV/Å² by sliding its layers to another stacking.", "The remaining notes are on the crystal's structure and ground state.", "Learned potentials relaxed some other structures of this formula and put them higher, and DFT didn't calculate them, so one may still be lower."]}, "run_times": {"this_property": ["r²SCAN+rVV10 single point, 11 runs (10 atoms): from 12 s (112 k-points, cell with vacuum) to 43 s (784 k-points) on 16 vCPUs (AMD EPYC), summing to 5.4 min.", "r²SCAN+rVV10 relaxation in a fixed cell, 4 runs (10 atoms, 112 k-points, cell with vacuum): from 18 s to 30 s (both of those: 4 steps) on 16 vCPUs (AMD EPYC), summing to 93 s.", "r²SCAN+rVV10 single point with band energies (10 atoms, 112 k-points, bands at 124 k-points, cell with vacuum): 31 s on 16 vCPUs (AMD EPYC).", "Together these used 2.0 vCPU-hours."]}}